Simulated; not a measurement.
{"formula": "Ba2Sr3InAl5", "space_group": "P-6m2", "property": "surface energy and work function", "of": {"face": "(1 0 -1 0)", "terminations": ["half a plane of Ba, with 2 Al at 0.82 Å beneath it as cut", "half a plane of Ba, with Sr2InAl at 1.70 Å beneath it as cut"]}, "method": {"name": "r²SCAN on a slab", "program": "dft", "known_error": "In our r²SCAN tests, work functions were 0.2 eV too low on average and up to 0.7 (37 faces of 16 crystals), and five elements' mean surface energies within 21% of measurement; compounds' are untested."}, "notes": ["The surface stress is rough: in our test on one face of a metal, it went from 0.8 to 1.9 N/m with the mesh and the thickness.", "The cut leaves half of one plane on each side, and a face that ends in a whole plane can have very different values.", "The cut breaks 9.2 Ba–Al (3.67 to 3.71 Å), 9.2 Ba–Sr (3.73 to 4.07 Å), 9.2 Sr–Al (3.43 to 3.51 Å), 4.6 Ba–In (4.07 Å), 3.1 Al–Al (2.84 Å) and 1.5 Sr–In (3.43 Å) bonds per nm², for the two new faces together.", "The slab's two sides differ, so its energy and stress are their means, and any pair of numbers is in the order of the terminations.", "The slab is bare and stoichiometric. A learned potential (PET-OMat) chose its cut and starting positions, from which r²SCAN relaxed it, with its middle held. A reconstruction may have been missed, and no other thickness was tried."], "values": {"mean_surface_energy_J_per_m2": 0.72, "work_function_eV": [2.32, 2.54], "mean_tensile_surface_stress_averaged_over_directions_N_per_m": 0.4, "outer_atoms_move_out_from_slab_middle_A": [{"Ba": 0.07}, {"Ba": -0.21}]}, "structure": {"cell": {"a": 5.942, "c": 11.029}, "sites": [["Ba", "2g", 0, 0, 0.1979], ["Sr", "1c", "1/3", "2/3", 0], ["Sr", "2i", "2/3", "1/3", 0.3305], ["In", "1e", "2/3", "1/3", 0], ["Al", "2h", "1/3", "2/3", 0.3151], ["Al", "3k", 0.1593, 0.8407, 0.5]], "relaxed_in": "r²SCAN", "starting_structure": "a calculated one from the Open Quantum Materials Database", "slab": {"atoms": 44, "thickness_A": 10.3, "surface_cell": {"a": 11.88, "b": 12.53, "gamma": 61.7}}}, "ground_state": {"method": "r²SCAN", "program": "dft", "energy_above_hull_meV_per_atom": 0, "magnetic_order": "none"}, "notes_on_the_results": {"notes": ["Another cut of this face gives 0.68 J/m², as the mean of its two sides."]}, "run_times": {"this_property": ["The learned potential PET-OMat, first guess at the structure, which DFT may not use (11 atoms): 9 s on 4 vCPUs (AMD EPYC).", "The learned potential PET-OMat, screening and relaxations of candidate slabs, 3 runs (at most 112 atoms): from 69 s (1 face) to 3.5 min (12 faces) on 16 vCPUs, summing to 5.9 min.", "r²SCAN relaxation in a fixed cell, 7 runs (cell with vacuum): from 17 s (11 atoms, 49 k-points, 4 steps) to 3.3 min (33 atoms, 21 k-points, 5 steps) on 16 vCPUs, summing to 9.7 min.", "r²SCAN single point, 2 runs (11 atoms): 36 s (100 k-points, cell with vacuum) and 48 s (600 k-points) on 4 vCPUs (Intel Xeon).", "r²SCAN single point, 10 runs: from 45 s (22 atoms, 50 k-points, cell with vacuum) to 2.3 min (33 atoms, 50 k-points, cell with vacuum) on 16 vCPUs (Intel Xeon), summing to 14 min.", "Together these used 8.0 vCPU-hours.", "These runs were for 7 cuts of its faces together."]}}